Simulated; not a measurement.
{"formula": "Ti3PN2", "space_group": "P6_3/mmc", "property": "band gap", "method": {"name": "HSE06, without phonons or spin–orbit coupling", "program": "dft", "known_error": "In our tests HSE06 closed several narrow gaps, of up to 0.3 eV, and an optical one of 0.75 eV. A zero can also be false where the real crystal has a lower symmetry."}, "notes": ["The calculation keeps the crystal's symmetry, so it could miss a gap that needs orbitals or charges to order, or atoms to pair."], "values": {"band_gap_eV": 0.0}, "structure": {"cell": {"a": 3.093, "c": 16.228}, "sites": [["Ti", "2a", 0, 0, 0], ["Ti", "4f", "1/3", "2/3", 0.1434], ["P", "2b", 0, 0, 0.25], ["N", "4f", "1/3", "2/3", 0.5743]], "relaxed_in": "r²SCAN", "starting_structure": "a calculated one from the Open Quantum Materials Database"}, "ground_state": {"method": "r²SCAN", "program": "dft", "energy_above_hull_meV_per_atom": 88, "band_gap_eV": 0.0, "magnetic_order": "none"}, "run_times": {"this_property": ["HSE06 single point with band energies (12 atoms, 162 k-points, bands at 8 k-points): 24 s on 16 vCPUs (AMD EPYC).", "HSE06 single point (12 atoms, 162 k-points): 17 s on 16 vCPUs (AMD EPYC).", "Together these used 11 vCPU-minutes."]}}